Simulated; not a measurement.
{"formula": "In2BiAs", "space_group": "I-42d", "property": "band gap", "method": {"name": "HSE06, without phonons or spin–orbit coupling, but for the values that name the coupling", "program": "dft", "known_error": "In our tests HSE06 closed several narrow gaps, of up to 0.3 eV, and an optical one of 0.75 eV. A zero can also be false where the real crystal has a lower symmetry."}, "caution": "The crystal's structure or ground state is in some doubt; see the notes after the results.", "values": {"band_gap_eV": 0.0, "band_gap_with_spin_orbit_eV": 0.0}, "structure": {"cell": {"a": 6.406, "c": 12.705}, "sites": [["In", "8d", 0.2818, 0.25, 0.125], ["Bi", "4a", 0, 0, 0], ["As", "4b", 0, 0, 0.5]], "relaxed_in": "r²SCAN+rVV10", "starting_structure": "a calculated one from the Alexandria database"}, "ground_state": {"method": "r²SCAN+rVV10", "program": "dft", "energy_above_hull_meV_per_atom": 20, "band_gap_eV": 0.0, "band_gap_with_spin_orbit_eV": 0.0, "magnetic_order": "none"}, "notes_on_the_results": {"notes": ["The bands touch, cross or nearly do, so any gap is under 0.05 eV.", "The band edges aren't followed once the gap has closed, so how far the bands overlap or have crossed is unknown.", "When HSE06 is made self-consistent with spin–orbit coupling, any gap is still under 0.05 eV.", "The remaining notes are on the crystal's structure and ground state.", "The ground state's bands, in r²SCAN+rVV10, touch or overlap only slightly, and that functional can close a real gap."]}, "run_times": {"this_property": ["HSE06 single point with band energies (8 atoms, 75 k-points, bands at 1 k-point): 55 s on 16 vCPUs (AMD EPYC).", "HSE06+SOC single point with band energies (8 atoms, 75 k-points, bands at 3 k-points): 3.2 min on 32 vCPUs (AMD EPYC).", "Together these used 2.0 vCPU-hours."]}}